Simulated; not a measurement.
{"formula": "Y4AgGa3", "space_group": "P4/mmm", "property": "relaxed structure and formation energy", "method": {"name": "r²SCAN", "program": "dft", "known_error": "On alloys and other crystals with few anions or none in our tests, it missed measured formation enthalpies by 0.05 eV per atom and volumes by 1.5% on average. Its competing phases and elements may have used any of our builds. Put on one zero, their energies agreed within 0.13 meV per atom in nine of ten, but about one magnetic run in fifty ended in another state."}, "notes": ["A learned potential took the relaxation's first steps, and DFT finished it. No distortion of lower symmetry was looked for, except any that an order of spins or orbitals brings, so the crystal may be unstable against one.", "The hull is built from a list of measured and predicted phases of these elements, in the same method. Most of those were relaxed by a learned potential and then loosely by DFT, which in a few left the potential's cell as it was.", "In our tests the cohesive energies of 22 transition metals missed by 0.4 eV per atom on average, and a compound carries its elements' errors in proportion.", "The states at the Fermi level are averaged over about 0.1 eV.", "A label such as Ga1 counts that element's sites, in the structure's order.", "The formation energy is relative to hcp Y (ferromagnetic in r²SCAN, unlike the real metal; the moments lower that metal by about 40 meV per Y atom), fcc Ag and α-Ga.", "Our list of phases has no other structure of this formula, so none was compared."], "values": {"formation_energy_eV_per_atom": -0.585, "energy_above_hull_meV_per_atom": 69, "cohesive_energy_eV_per_atom": 4.07, "band_gap_eV": 0.0, "states_at_fermi_level_per_eV_per_atom": 0.51, "unenhanced_sommerfeld_coefficient_mJ_per_K2_per_mol_of_atoms": 1.19, "density_g_per_cm3": 6.05, "volume_Å3_per_atom": 23.08, "magnetic_order": "none", "dimensions_of_bonding": 3, "is_polar": false, "nearest_neighbours_Å": {"Y–Ga": 3.1, "Y–Ag": 3.12}, "neighbours": {"Y": "6 Ga (4 at 3.10 and 2 at 3.12 Å), 2 Ag at 3.12 Å and 6 Y (4 at 3.57, 1 at 3.59 and 1 at 3.66 Å)", "Ag": "8 Y at 3.12 Å and 6 Ga (4 at 3.57 and 2 at 3.62 Å)", "Ga1": "8 Y at 3.10 Å [cube]", "Ga2": "8 Y at 3.12 Å and 4 Ag at 3.57 Å", "Ga3": "8 Y at 3.10 Å [cube]"}, "shortest_distances_of_other_pairs_Å": {"Ga–Ga": 3.57}, "lowest_mixture_of_other_formulas": [{"formula": "YGa", "space_group": "Cmcm", "share_of_atoms": 0.75, "formation_energy_eV_per_atom": -0.764, "structure_is_from": "the Materials Project"}, {"formula": "YAg", "space_group": "Pm-3m", "share_of_atoms": 0.25, "formation_energy_eV_per_atom": -0.323, "structure_is_from": "the Materials Project"}], "energy_above_that_mixture_meV_per_atom": 69}, "structure": {"cell": {"a": 5.047, "c": 7.248}, "sites": [["Y", "4i", 0, 0.5, 0.2524], ["Ag", "1a", 0, 0, 0], ["Ga", "1b", 0, 0, 0.5], ["Ga", "1c", 0.5, 0.5, 0], ["Ga", "1d", 0.5, 0.5, 0.5]], "relaxed_in": "r²SCAN", "before_relaxation": {"source": "a calculated one from the Alexandria database", "space_group": "P4/mmm", "cell": {"a": 5.082, "c": 7.241}, "sites": [["Y", "4i", 0, 0.5, 0.2534], ["Ag", "1a", 0, 0, 0], ["Ga", "1b", 0, 0, 0.5], ["Ga", "1c", 0.5, 0.5, 0], ["Ga", "1d", 0.5, 0.5, 0.5]]}}, "notes_on_the_results": {"notes": ["No lower state came from starting with parallel or opposed spins."]}, "run_times": {"relaxation_and_ground_state": ["The learned potential PET-MAD, first guess at the structure, which DFT may not use (8 atoms): 16 s on 4 vCPUs (AMD EPYC).", "r²SCAN single point, 12 runs: from 7 s (8 atoms, 245 k-points, light settings) to 30 s (16 atoms, 100 k-points, spin-polarised, light settings) on 4 vCPUs (AMD EPYC), summing to 3.1 min.", "r²SCAN relaxation (8 atoms, 216 k-points, 4 steps): 15 s on 4 vCPUs (AMD EPYC).", "r²SCAN single point with band energies (8 atoms, 256 k-points, bands at 138 k-points): 8 s on 16 vCPUs (AMD EPYC).", "Together these used 17 vCPU-minutes."]}}